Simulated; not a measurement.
{"series": "A free film of polar orthorhombic (Pca2₁) Hf0.5Zr0.5O2 with (111) faces, 5 layers of cations thick, in a 1×2 cell, at its crystal's own lattice, with n × (OH⁻ added on the polarisation's positive face and H⁺ added on its negative one) in the cell", "what_changes": "the number n", "about": "These values are gathered from the members' own records, and the series may have further members that aren't given here. A pair of members is compared in the methods that have both. The methods disagree on it if two put it in opposite orders, each by more than any stated margin, and it's otherwise too close to tell if one is within that margin. Signs are counted likewise. A percentage is null where the mean size is within the margin. Agreement between methods doesn't show that they're right.", "quantities": [{"quantity": "the film's energy over the compound's usual crystal, against free H2O at 0 K, in meV per cation", "methods_and_checks": ["Single points, in VASP unless another code is named, on r²SCAN+rVV10 structures that the learned potential PET-MAD searched, at 0 K with static nuclei. One-shot HSE06 is HSE06's energy and levels on r²SCAN+rVV10's orbitals, without self-consistency. It hasn't been checked against measurements. A search with twice the effort, from another seed, found a lower form, by over 0.02 J/m², in 3 of 34 films with an ending or moved ions that keep their phase. The largest gain was 0.09 J/m², or 8% of their mean surface energy. The records give the forms so found, but a film with no such start may have missed as much."], "members": [{"member": "n = 1", "note": "Its faces have over 11 μC/cm² of uncancelled charge.", "r²SCAN+rVV10": 439.2, "r²SCAN": 389.6, "PBEsol": 375.5, "LDA": 421.9, "one-shot HSE06": 374.2}, {"member": "n = 3", "note": "Its faces have over 11 μC/cm² of uncancelled charge.", "r²SCAN+rVV10": 352.9, "r²SCAN": 316.3, "PBEsol": 302.7, "LDA": 326.6, "one-shot HSE06": 318.8}], "agreement": {"margin": 3.0, "all methods": {"on_each_member's_sign": {"agree": 2, "disagree": 0}, "on_each_pair's_order": {"agree": 1, "disagree": 0}}, "r²SCAN against r²SCAN+rVV10": {"on_each_member's_sign": {"agree": 2, "disagree": 0}, "on_each_pair's_order": {"agree": 1, "disagree": 0}, "mean_difference": -43.1, "mean_absolute_difference_as_percent_of_the_mean_size": 10.9, "mean_absolute_difference_in_changes_between_members_as_percent_of_their_mean_size": 15.1}, "PBEsol against r²SCAN+rVV10": {"on_each_member's_sign": {"agree": 2, "disagree": 0}, "on_each_pair's_order": {"agree": 1, "disagree": 0}, "mean_difference": -56.9, "mean_absolute_difference_as_percent_of_the_mean_size": 14.4, "mean_absolute_difference_in_changes_between_members_as_percent_of_their_mean_size": 15.6}, "LDA against r²SCAN+rVV10": {"on_each_member's_sign": {"agree": 2, "disagree": 0}, "on_each_pair's_order": {"agree": 1, "disagree": 0}, "mean_difference": -21.8, "mean_absolute_difference_as_percent_of_the_mean_size": 5.5, "mean_absolute_difference_in_changes_between_members_as_percent_of_their_mean_size": 10.4}, "one-shot HSE06 against r²SCAN+rVV10": {"on_each_member's_sign": {"agree": 2, "disagree": 0}, "on_each_pair's_order": {"agree": 1, "disagree": 0}, "mean_difference": -49.5, "mean_absolute_difference_as_percent_of_the_mean_size": 12.5, "mean_absolute_difference_in_changes_between_members_as_percent_of_their_mean_size": 35.8}}}, {"quantity": "the film's gap, in eV", "methods_and_checks": ["Single points, in VASP unless another code is named, on r²SCAN+rVV10 structures that the learned potential PET-MAD searched, at 0 K with static nuclei. One-shot HSE06 is HSE06's energy and levels on r²SCAN+rVV10's orbitals, without self-consistency. The crystals' ionisation energies in HSE06, one-shot or self-consistent, against 9 from photoemission on oxides and GaN: 7% off on average (our mark is 10%), and 3 are too large in size; the changes between them are 71% off (mark 50%), and 24 of 27 go the right way. This missed our marks. A search with twice the effort, from another seed, found a lower form, by over 0.02 J/m², in 3 of 34 films with an ending or moved ions that keep their phase. The largest gain was 0.09 J/m², or 8% of their mean surface energy. The records give the forms so found, but a film with no such start may have missed as much. With hydrogen on the faces, the levels depend on which of several nearly tied arrangements is lowest. In 33 of our first 94 watered films with several forms, those within 0.1 eV of each other differed by over 0.5 eV in the vacuum's step, and by up to 1.9 eV, or 30% of an ionisation energy. One-shot gaps are wider than self-consistent ones by 10% in TiO2, 32% in CeO2, and within 5% of them in our other compounds that had both."], "members": [{"member": "n = 1", "note": "Its faces have over 11 μC/cm² of uncancelled charge.", "r²SCAN+rVV10": 3.53, "one-shot HSE06": 4.75}, {"member": "n = 3", "note": "Its faces have over 11 μC/cm² of uncancelled charge.", "r²SCAN+rVV10": 3.91, "one-shot HSE06": 5.12}], "agreement": {"margin": 0.05, "one-shot HSE06 against r²SCAN+rVV10": {"on_each_member's_sign": {"agree": 2, "disagree": 0}, "on_each_pair's_order": {"agree": 1, "disagree": 0}, "mean_difference": 1.22, "mean_absolute_difference_as_percent_of_the_mean_size": 32.7, "mean_absolute_difference_in_changes_between_members_as_percent_of_their_mean_size": 2.6}}}, {"quantity": "the energy of the change from the bare film, against free H2O at 0 K, in eV for each pair of charges", "methods_and_checks": ["Single points, in VASP unless another code is named, on r²SCAN+rVV10 structures that the learned potential PET-MAD searched, at 0 K with static nuclei. One-shot HSE06 is HSE06's energy and levels on r²SCAN+rVV10's orbitals, without self-consistency. It hasn't been checked against measurements. A search with twice the effort, from another seed, found a lower form, by over 0.02 J/m², in 3 of 34 films with an ending or moved ions that keep their phase. The largest gain was 0.09 J/m², or 8% of their mean surface energy. The records give the forms so found, but a film with no such start may have missed as much."], "members": [{"member": "n = 1", "note": "Its faces have over 11 μC/cm² of uncancelled charge.", "r²SCAN+rVV10": -2.815, "r²SCAN": -2.62, "PBEsol": -2.489, "LDA": -2.876, "one-shot HSE06": -2.354}, {"member": "n = 3", "note": "Its faces have over 11 μC/cm² of uncancelled charge.", "r²SCAN+rVV10": -2.09, "r²SCAN": -1.851, "PBEsol": -1.8, "LDA": -2.23, "one-shot HSE06": -1.524}], "agreement": {"margin": 0.03, "all methods": {"on_each_member's_sign": {"agree": 2, "disagree": 0}, "on_each_pair's_order": {"agree": 1, "disagree": 0}}, "r²SCAN against r²SCAN+rVV10": {"on_each_member's_sign": {"agree": 2, "disagree": 0}, "on_each_pair's_order": {"agree": 1, "disagree": 0}, "mean_difference": 0.217, "mean_absolute_difference_as_percent_of_the_mean_size": 8.8, "mean_absolute_difference_in_changes_between_members_as_percent_of_their_mean_size": 6.1}, "PBEsol against r²SCAN+rVV10": {"on_each_member's_sign": {"agree": 2, "disagree": 0}, "on_each_pair's_order": {"agree": 1, "disagree": 0}, "mean_difference": 0.308, "mean_absolute_difference_as_percent_of_the_mean_size": 12.6, "mean_absolute_difference_in_changes_between_members_as_percent_of_their_mean_size": 5.0}, "LDA against r²SCAN+rVV10": {"on_each_member's_sign": {"agree": 2, "disagree": 0}, "on_each_pair's_order": {"agree": 1, "disagree": 0}, "mean_difference": -0.101, "mean_absolute_difference_as_percent_of_the_mean_size": 4.1, "mean_absolute_difference_in_changes_between_members_as_percent_of_their_mean_size": 10.9}, "one-shot HSE06 against r²SCAN+rVV10": {"on_each_member's_sign": {"agree": 2, "disagree": 0}, "on_each_pair's_order": {"agree": 1, "disagree": 0}, "mean_difference": 0.513, "mean_absolute_difference_as_percent_of_the_mean_size": 20.9, "mean_absolute_difference_in_changes_between_members_as_percent_of_their_mean_size": 14.5}}}, {"quantity": "the vacuum's level beside the polarisation's negative face, over that beside its positive one, in eV", "methods_and_checks": ["Single points, in VASP unless another code is named, on r²SCAN+rVV10 structures that the learned potential PET-MAD searched, at 0 K with static nuclei. One-shot HSE06 is HSE06's energy and levels on r²SCAN+rVV10's orbitals, without self-consistency. It hasn't been checked against measurements. A search with twice the effort, from another seed, found a lower form, by over 0.02 J/m², in 3 of 34 films with an ending or moved ions that keep their phase. The largest gain was 0.09 J/m², or 8% of their mean surface energy. The records give the forms so found, but a film with no such start may have missed as much. With hydrogen on the faces, the levels depend on which of several nearly tied arrangements is lowest. In 33 of our first 94 watered films with several forms, those within 0.1 eV of each other differed by over 0.5 eV in the vacuum's step, and by up to 1.9 eV, or 30% of an ionisation energy."], "members": [{"member": "n = 1", "note": "Its faces have over 11 μC/cm² of uncancelled charge.", "r²SCAN+rVV10": 0.73, "r²SCAN": 0.73, "PBEsol": 0.65, "LDA": 0.66}, {"member": "n = 3", "note": "Its faces have over 11 μC/cm² of uncancelled charge.", "r²SCAN+rVV10": -0.79, "r²SCAN": -0.79, "PBEsol": -0.72, "LDA": -0.72}], "agreement": {"margin": 0.05, "all methods": {"on_each_member's_sign": {"agree": 2, "disagree": 0}, "on_each_pair's_order": {"agree": 1, "disagree": 0}}, "r²SCAN against r²SCAN+rVV10": {"on_each_member's_sign": {"agree": 2, "disagree": 0}, "on_each_pair's_order": {"agree": 1, "disagree": 0}, "mean_difference": 0.0, "mean_absolute_difference_as_percent_of_the_mean_size": 0.0, "mean_absolute_difference_in_changes_between_members_as_percent_of_their_mean_size": 0.0}, "PBEsol against r²SCAN+rVV10": {"on_each_member's_sign": {"agree": 2, "disagree": 0}, "on_each_pair's_order": {"agree": 1, "disagree": 0}, "mean_difference": -0.005, "mean_absolute_difference_as_percent_of_the_mean_size": 9.9, "mean_absolute_difference_in_changes_between_members_as_percent_of_their_mean_size": 9.9}, "LDA against r²SCAN+rVV10": {"on_each_member's_sign": {"agree": 2, "disagree": 0}, "on_each_pair's_order": {"agree": 1, "disagree": 0}, "mean_difference": 0.0, "mean_absolute_difference_as_percent_of_the_mean_size": 9.2, "mean_absolute_difference_in_changes_between_members_as_percent_of_their_mean_size": 9.2}}}, {"quantity": "the polar shift in the film's middle, as a percentage of the crystal's", "methods_and_checks": ["Single points, in VASP unless another code is named, on r²SCAN+rVV10 structures that the learned potential PET-MAD searched, at 0 K with static nuclei. One-shot HSE06 is HSE06's energy and levels on r²SCAN+rVV10's orbitals, without self-consistency. It hasn't been checked against measurements. A search with twice the effort, from another seed, found a lower form, by over 0.02 J/m², in 3 of 34 films with an ending or moved ions that keep their phase. The largest gain was 0.09 J/m², or 8% of their mean surface energy. The records give the forms so found, but a film with no such start may have missed as much. With hydrogen on the faces, the levels depend on which of several nearly tied arrangements is lowest. In 33 of our first 94 watered films with several forms, those within 0.1 eV of each other differed by over 0.5 eV in the vacuum's step, and by up to 1.9 eV, or 30% of an ionisation energy."], "members": [{"member": "n = 1", "note": "Its faces have over 11 μC/cm² of uncancelled charge.", "r²SCAN+rVV10": 91.0}, {"member": "n = 3", "note": "Its faces have over 11 μC/cm² of uncancelled charge.", "r²SCAN+rVV10": 128.0}]}]}